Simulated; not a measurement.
{"formula": "CsErCdTe3", "space_group": "Cmcm", "property": "lattice thermal conductivity", "of": {"temperature_K": 600}, "method": {"name": "the phonons' Boltzmann equation with three-phonon, four-phonon and isotope scattering, and wave-like tunnelling between branches, on forces from r²SCAN+rVV10", "program": "Our DFT code, phono3py 4.13 and FourPhonon 1.3, with our own scripts for the force constants", "known_error": "In our tests near 300 K, some in PBEsol, crystals that were too anharmonic for this method or had imaginary modes came out at 0.3 to 4 times the measured value."}, "notes": ["An element's sites are numbered in the order in which the structure lists them.", "Wavevectors q are in the reciprocal axes of the conventional cell. After ≡ comes the shortest equivalent one.", "Our tests of these vibrations against measurement had no crystal with a partly filled 4f shell in the core.", "The values leave out spin–orbit coupling.", "The remaining notes are on the crystal's structure and ground state.", "Er is calculated as trivalent, with its 4f electrons held in the core, so their moment and levels are left out. Its PAW file is pslibrary's, regenerated with an added f projector that was set by agreement with VASP.", "The gap in r²SCAN+rVV10 is typically 20 to 30% too narrow, by our tests.", "With spin–orbit coupling a gap in r²SCAN+rVV10 is usually too narrow, so it needn't be nearer the real one than the gap without.", "The ground state's values with spin–orbit coupling are our DFT code's without it, plus the changes that VASP finds in r²SCAN, since our DFT code can't add it with our PAW files that hold 4f electrons in the core."], "caution": "Some of these results are doubtful; see the notes after them.", "values": {"conductivity_W_per_m_K": null}, "structure": {"cell": {"a": 4.465, "b": 16.732, "c": 11.707}, "sites": [["Cs", "4c", 0, 0.2511, 0.25], ["Er", "4a", 0, 0, 0], ["Cd", "4c", 0, 0.5416, 0.25], ["Te", "4c", 0, 0.9362, 0.25], ["Te", "8f", 0, 0.3762, 0.5435]], "relaxed_in": "r²SCAN+rVV10", "starting_structure": "a measured one from the Crystallography Open Database"}, "ground_state": {"method": "r²SCAN+rVV10", "program": "our DFT code", "energy_above_hull_meV_per_atom": 0, "magnetic_order_without_4f_moments": "none"}, "notes_on_the_results": {"notes": ["The conductivity isn't settled, since in displacements as large as thermal motion's at 600 K the cubic forces are 31.1% of the harmonic ones, and we trust force constants of the lattice at rest only up to 30%. Its phonons' widths are on average 5.0% of their frequencies. The fitted force constants give no imaginary phonon.", "The solution itself came to 0.55 W/(m K), as a mean over directions. That and the figures below may be far off, and count as no values. In our tests, crystals that were too anharmonic mostly came out at 0.4 to 0.9 times their measured conductivities, but CuI at 4 times. The force constants were fitted to the forces in 118 randomly displaced supercells, with Born charges found by perturbation theory in our DFT code with r²SCAN.", "By direction, the solution came to 0.79 W/(m K) along a, 0.26 along b and 0.60 along c.", "The heat capacity is 1.13 MJ/(m³ K). In displacements as large as classical thermal motion's, the cubic forces are 31% of the harmonic ones. The strongest bonds set that figure, which says little of a loosely held atom. Over all the modes, most of which carry little heat, the phonons' widths are on average 5.0% of their frequencies. Four-phonon collisions make 21% of the scattering of those that carry the heat.", "Half of the heat is carried by phonons below 29 cm⁻¹, and nine tenths below 77, in a spectrum that reaches 176. Half is carried by free paths of over 7.3 nm, in modes that hold 2.2% of the heat capacity. Half is carried by phonons that are faster than 1.3 km/s, and half by those that live longer than 5.5 ps. These medians follow whichever modes still carry the heat, so more scattering can raise them. Those figures are of the mean over directions. In the worst one, half of the heat is carried by modes that hold 0.61% of the heat capacity, and the carriers' velocities have a median component that way of 0.72 km/s, and their lifetimes a median of 7.1 ps. In the best, those are 1.5%, 1.1 km/s and 5.5 ps.", "By frequency, in steps of 20 cm⁻¹ from zero, the shares of the heat are 28, 41, 16, 7, 2 and 3%, with 4% above 120. By branch, counted from the lowest at each wavevector, the first 6 carry 16, 20, 22, 8, 8 and 2%, and the other 30 together 25%.", "These are the 8 modes with the largest shares of the heat on this mesh of 750 wavevectors, each with its number of equivalent wavevectors, its frequency, speed and lifetime, and their joint share: branch 3 at q = (1/15, 0, 0), ×2, 15 cm⁻¹, 2.9 km/s, 47 ps, 4.0%; branch 3 at q = (1/15, 1/5, 1/5), ×8, 24 cm⁻¹, 2.6 km/s, 7.2 ps, 1.7%; branch 2 at q = (0, 0, 1/5), ×2, 10 cm⁻¹, 1.7 km/s, 40 ps, 1.4%; branch 3 at q = (1/15, 0, 1/5), ×4, 22 cm⁻¹, 2.8 km/s, 9.7 ps, 1.4%; branch 3 at q = (0, 1/5, 1/5), ×4, 19 cm⁻¹, 2.9 km/s, 9.0 ps, 1.4%; branch 3 at q = (1/15, 1/5, 0), ×4, 17 cm⁻¹, 2.7 km/s, 11 ps, 1.3%; branch 3 at q = (0, 0, 1/5), ×2, 18 cm⁻¹, 3.0 km/s, 12 ps, 1.3%; branch 2 at q = (1/15, 0, 0), ×2, 9 cm⁻¹, 1.7 km/s, 41 ps, 1.3%. The modes nearest Γ also stand for the longer waves that the mesh misses, so their shares, and those of the lowest frequencies, depend on the mesh. The four-phonon rates are sampled at random, so the lifetime and share of a mode that is scattered mostly that way can be far off.", "It would be 26% higher without four-phonon scattering, the same with one isotope of each element, and the same by relaxation times, which treat every collision as resisting the flow. Tunnelling between modes gives 18% of it, or 0.10 W/(m K), which is left out of the shares of the heat above. Our own correction for the longest sound waves, which phono3py's mesh samples poorly, gives 8% of the conductivity. In grains of 100 nm, whose walls scatter every phonon, it is 0.49 W/(m K), or 89% as much. That includes 0.10 W/(m K) of tunnelling, which was calculated again with the walls' scattering added to the modes' widths. Of the heat in those grains, tunnelling aside, half is carried below 32 cm⁻¹ and nine tenths below 84, and the lowest three branches carry 53%. With tunnelling, the conductivity within such a grain is 0.69 W/(m K) along a, 0.23 along b and 0.54 along c. Tunnelling isn't calculated again for the mean values without four-phonon scattering and with one isotope of each element, but is held at 0.10 W/(m K).", "By the fitted force constants, the lowest optical mode at Γ is 31 cm⁻¹, with 41% of its kinetic energy on Te (32% on Te2), 31% on Er and 26% on Cs; and the lowest mode of the waves that double the cell, at the zone-boundary point q = (1, 0, 0) ≡ (0, 1, 0), is 18 cm⁻¹, moving the atoms mostly along c, with 52% of its kinetic energy on Te (28% on Te2 and 24% on Te1), 32% on Er and 15% on Cd. Under 40 cm⁻¹ the fit can be off by tens of cm⁻¹, and can hide a weak instability. A mode can be low because its atoms are heavy, so these shares needn't show which atom is held most loosely.", "At 600 K its phonons are strongly damped. Heat then also shifts their frequencies, which is left out, and can change the value by a third or more. The 4f levels of Er, which scatter phonons and hold heat in a real crystal, are left out.", "A separate calculation of its harmonic spectrum, by frozen waves, found no imaginary mode at its own wavevectors.", "The remaining notes are on the crystal's structure and ground state.", "The ground state's band edges weren't searched for again with spin–orbit coupling, so its gap with that may be too wide."]}, "run_times": {"this_property": ["Drawing of randomly displaced supercells: 1 s on 4 vCPUs (AMD EPYC).", "Our DFT code, r²SCAN+rVV10 single point, 50 runs: from 26 s (48 atoms, 4 k-points) to 2.9 min (60 atoms, 4 k-points) on 4 vCPUs, summing to 55 min.", "Our DFT code, r²SCAN+rVV10 single point, 64 runs: from 10 s (48 atoms, 4 k-points) to 51 s (60 atoms, 2×2×2 k-mesh) on 16 vCPUs, summing to 27 min.", "Our DFT code, r²SCAN+rVV10 single point, 8 runs: from 3 s (48 atoms, 2×2×2 k-mesh) to 4 s (60 atoms, 8 k-points) on one H100 GPU, summing to 31 s.", "Our DFT code, r²SCAN DFPT permittivity and Born charges with their ground state (12 atoms, 48 k-points, 256-point k-mesh for the field's response in a reduced basis): 3.3 min on 16 vCPUs (AMD EPYC).", "phono3py and FourPhonon, phonon Boltzmann transport with three-phonon scattering and randomly sampled four-phonon processes, after a fit of force constants to given forces (12 atoms, 750 three-phonon q-points): 4.2 min on 16 vCPUs (AMD EPYC).", "Together these used 13 vCPU-hours and 31 s of an H100."]}}